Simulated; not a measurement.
{"formula": "GaBi", "space_group": "Fm-3m", "property": "plasma frequency and Fermi velocity", "method": {"name": "r²SCAN+rVV10", "program": "The DFT code and BoltzTraP2 26.3.1", "known_error": "In our tests on 28 metals, its plasma frequencies missed the measured ones by 13% in the median and were mostly too high, most of all in the magnets Fe and FeSn, at 1.7 and 2.6 times the measured."}, "notes": ["BoltzTraP2 interpolated the bands from 145 irreducible k-points. The sums over the Fermi surface are at 300 K, without spin–orbit coupling. The plasma frequency is Drude's, unscreened. All electrons are taken to have one mean free path λ, which isn't calculated. Correlations that make electrons heavier are left out."], "caution": "The crystal's structure or ground state is in some doubt; see the notes after the results.", "structure": {"cell": {"a": 5.898}, "sites": [["Ga", "4a", 0, 0, 0], ["Bi", "4b", 0.5, 0.5, 0.5]], "relaxed_in": "r²SCAN+rVV10", "starting_structure": "a calculated one from the Alexandria database"}, "values": {"plasma_frequency_eV": 9.9, "rms_fermi_velocity_1e5_m_per_s": 13.5, "resistivity_times_mean_free_path_1e-16_ohm_m2": 7.01}, "ground_state": {"method": "r²SCAN+rVV10", "program": "dft", "energy_above_hull_meV_per_atom": 135, "magnetic_order": "none"}, "notes_on_the_results": {"notes": ["On their own k-mesh, these sums have 0.53 states per eV and atom at the Fermi level.", "The remaining notes are on the crystal's structure and ground state.", "Another structure of this formula, one from the Materials Project in space group F-43m, lies 131 meV per atom below the crystal.", "Spin–orbit coupling takes the ground state's density of states at the Fermi level from 0.53 to 0.42 per eV per atom."]}, "run_times": {"this_property": ["r²SCAN+rVV10 single point with band energies, 3 runs (2 atoms, 1,024 k-points): from 6 s (bands at 56 k-points) to 13 s (bands at 320 k-points) on 4 vCPUs (Intel Xeon), summing to 27 s.", "BoltzTraP2, band interpolation and Boltzmann transport, 2 runs (2 atoms, 3 bands): 7 s (56 irreducible k-points) and 8 s (145 irreducible k-points) on 4 vCPUs (AMD EPYC).", "Together these used 2.8 vCPU-minutes."]}}